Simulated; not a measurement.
{"formula": "Tl2Mg(SeO4)2·6H2O", "space_group": "P2_1/c", "property": "band gap", "method": {"name": "HSE06, without phonons or spin–orbit coupling, but for the values that name the coupling", "program": "dft", "known_error": "In our tests on 56 compounds of Tl, Pb or Bi, HSE06 without spin–orbit coupling missed the measured gap by 0.5 eV on average, and was usually too wide."}, "notes": ["HSE06's band edges were sought on its k-mesh, at points where the ground state's bands lie at or near their edges, and where its own levels pointed to a narrower gap. So a place that symmetry doesn't fix is usually taken from those bands, and is only rough.", "The change that spin–orbit coupling makes to the gap is from HSE06 made self-consistent with it.", "HSE06's band edges weren't searched for again with the coupling, so its gap with that may really be narrower.", "In our tests on 16 gaps under 4 eV, HSE06 with the coupling was 0.2 eV narrower than measured on average, and it can be 1 eV narrower in an ionic crystal.", "Coordinates of k are in the reciprocal axes of the conventional cell."], "caution": "The crystal's structure or ground state is in some doubt; see the notes after the results.", "values": {"band_gap_eV": 5.47, "gap_type": "indirect, but nearly direct", "valence_top_at": "near k = (0.36, 0, 0)", "conduction_bottom_at": "zone-boundary point k = (0.5, 0, 0)", "least_direct_gap_eV": 5.49, "least_direct_gap_at": "zone-boundary point k = (0.5, 0, 0)", "band_gap_with_spin_orbit_eV": 5.3, "least_direct_gap_with_spin_orbit_eV": 5.32}, "structure": {"cell": {"a": 6.299, "b": 12.543, "c": 9.35, "beta": 105.1}, "sites": [["Tl", "4e", 0.3473, 0.1558, 0.6361], ["Mg", "2a", 0, 0, 0], ["H", "4e", 0.0037, 0.1864, 0.8584], ["H", "4e", 0.0674, 0.5973, 0.7622], ["H", "4e", 0.0975, 0.1227, 0.2452], ["H", "4e", 0.3192, 0.0849, 0.2125], ["H", "4e", 0.3387, 0.5569, 0.4011], ["H", "4e", 0.3313, 0.6399, 0.5243], ["Se", "4e", 0.2671, 0.6341, 0.0904], ["O", "4e", 0.0266, 0.1111, 0.838], ["O", "4e", 0.0324, 0.677, 0.1181], ["O", "4e", 0.1656, 0.1039, 0.1658], ["O", "4e", 0.2244, 0.5658, 0.9357], ["O", "4e", 0.2911, 0.5666, 0.4919], ["O", "4e", 0.3948, 0.5554, 0.228], ["O", "4e", 0.43, 0.7364, 0.0856]], "relaxed_in": "r²SCAN", "starting_structure": "a measured one from the Crystallography Open Database"}, "ground_state": {"method": "r²SCAN", "program": "dft", "energy_above_hull_meV_per_atom": 0, "band_gap_eV": 4.58, "band_gap_with_spin_orbit_eV": 4.42, "magnetic_order": "none"}, "notes_on_the_results": {"notes": ["At their nearest, the two edges' k-points lie 0.14 Å⁻¹ apart.", "The remaining notes are on the crystal's structure and ground state.", "The ground state's band edges weren't searched for again with spin–orbit coupling, so its gap with that may be too wide."]}, "run_times": {"this_property": ["HSE06 single point with band energies (62 atoms, 12 k-points, bands at 7 k-points): 45 s on 32 vCPUs (AMD EPYC).", "HSE06 single point with band energies (62 atoms, 6 k-points, bands at 2 k-points): 27 s on 16 vCPUs (AMD EPYC).", "HSE06+SOC single point with band energies (62 atoms, 6 k-points, bands at 2 k-points): 2.1 min on 32 vCPUs (AMD EPYC).", "Together these used 99 vCPU-minutes."]}}